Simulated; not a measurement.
{"formula": "MnAl2I4Br4", "space_group": "C2/m", "property": "magnetic ordering temperature, exchange couplings and magnons", "method": {"name": "r²SCAN+U+rVV10 (U = 1.7 eV on Mn) fit to collinear orders' energies, with a classical Monte Carlo", "program": "The DFT code and UppASD 6.0.2", "known_error": "On oxides and fluorides with a U it was mostly too low, and came within a quarter of the measured ordering temperature for 7 of 9 in our first test but only 1 of 11 in a second, where it gave 0.1 to 2 times the measured one, and it was far too high for a ferromagnetic iodide."}, "notes": ["These values belong to the calculated collinear order, which may well not be the real one, and another order would have others.", "The couplings are from the energies of collinear orders, with the relaxed crystal held. 10 runs were made, in cells of up to 22 atoms. The k-meshes have 18 points.", "The model leaves out anisotropy, which can hold a collinear order against a small gain.", "The Curie–Weiss temperature is much rougher than an ordering temperature, and can have the wrong sign where couplings compete.", "A coupling's neighbours are the number of such pairs that an atom of its first site has, on average.", "With the same couplings, quantum spins S would have mean-field and Curie–Weiss temperatures (S + 1)/S times as large as these classical ones.", "With a U the couplings and magnons may still be too strong. Classical spins order too low, which can hide that in the temperature.", "The values leave out spin–orbit coupling.", "The remaining notes are on the crystal's structure and ground state.", "In our tests on five chlorides and bromides, the gap in r²SCAN with a U was up to 1.5 eV too narrow.", "r²SCAN+U+rVV10 can choose the wrong magnetic order, or give one to a crystal that really has none."], "caution": "Some of these results are doubtful; see the notes after them.", "structure": {"cell": {"a": 13.934, "b": 8.36, "c": 6.607, "beta": 95.27}, "sites": [["Mn", "2a", 0, 0, 0], ["Al", "4i", 0.1796, 0, 0.6256], ["I", "8j", 0.0925, 0.2396, 0.7696], ["Br", "4i", 0.1651, 0, 0.271], ["Br", "4i", 0.3399, 0, 0.724]], "relaxed_in": "r²SCAN+U+rVV10 (U = 1.7 eV on Mn)", "starting_structure": "a calculated one from the Open Quantum Materials Database"}, "values": {"neel_temperature_K": null, "mean_field_temperature_K": null, "curie_weiss_temperature_K": -3.0, "model_keeps_the_order": false, "magnon_bandwidth_meV": null, "mean_spins_with_what_they_induce_μB": {"Mn": 5.0}, "chief_couplings": [{"pair": "Mn–Mn", "distance_Å": 6.61, "neighbours": 2, "spins": "opposed", "J_meV": -0.15}, {"pair": "Mn–Mn", "distance_Å": 8.12, "neighbours": 4, "spins": "half opposed", "J_meV": -0.07}, {"pair": "Mn–Mn", "distance_Å": 8.36, "neighbours": 2, "spins": "opposed", "J_meV": -0.09}]}, "ground_state": {"method": "r²SCAN+U+rVV10", "program": "dft", "energy_above_hull_meV_per_atom": 9, "magnetic_order": "antiferromagnetic"}, "notes_on_the_results": {"notes": ["They are fitted to E = −Σ J e·e over pairs of unit vectors, so a positive J favours parallel spins. There are 3 couplings, out to 8.4 Å, which take in those of longer bonds. The fit misses the energies by 0.00 meV per spin, where those energies span 0.63 meV per spin.", "All of one atom's couplings add up to: Mn +0.48 meV. In such a sum each counts as positive where it favours this order. In the model, parallel spins lie 0.63 meV per spin above this order, with the structure held.", "Cooled in UppASD, the model ends in a spiral or canted state, 0.03 meV per spin below this order. That gain is 11.5% of the cooled state's energy. In that state the Mn–Mn pairs at 8.12 Å that are parallel in this order have a mean cosine of −0.38, and the Mn–Mn pairs at 8.12 Å that are opposed in this order have a mean cosine of −0.40.", "In a classical Monte Carlo (UppASD) the cooled state orders at 1.2 K, against 2.1 K in mean field. Since that state isn't the collinear order that was calculated, neither of its temperatures is given as a value.", "The remaining notes are on the crystal's structure and ground state.", "The crystal's relaxation moved far from the starting structure."]}, "run_times": {"this_property": ["r²SCAN+U+rVV10 single point, 10 runs (22 atoms, 18 k-points, spin-polarised): 11 to 26 s each on 16 vCPUs, summing to 2.8 min.", "UppASD, classical Heisenberg Monte Carlo temperature scan with the model's ground state (2 spins and 8 couplings per cell, supercells of some thousands of spins): 43 s on 16 vCPUs (AMD EPYC).", "Together these used 56 vCPU-minutes."]}}